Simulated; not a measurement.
{"formula": "La2Ru2Ga", "space_group": "C2/c", "property": "Mössbauer parameters", "of": {"nucleus": "99Ru"}, "method": {"name": "r²SCAN", "program": "dft", "known_error": "In our tests its isomer shifts missed 11 measured ones by 0.06 mm/s on average, of a range of 1.9."}, "notes": ["The parameters are for atoms at rest. Velocities are for the γ ray of 89.4 keV. The coupling is eQVzz, for the excited level's tabulated quadrupole moment Q of +231 mb (Stone, IAEA, INDC(NDS)-0833, 2021).", "The isomer shift is against Ru metal, from the density at the nucleus by a straight line that is fitted to the measured shifts of 11 sites. Four of those are complex ions, which we calculated in salts of our own choice. We haven't compared this nucleus's calculated couplings with measured ones."], "values": {"sites": {"Ru": {"isomer_shift_mm_per_s": -0.11, "quadrupole_coupling_mm_per_s": -0.93, "Vzz_1e21_V_per_m2": -12.0, "asymmetry": 0.76, "Vzz_axis": "at 24° to its shortest bond (to Ga)"}}}, "structure": {"cell": {"a": 10.109, "b": 5.901, "c": 7.917, "beta": 110.88}, "sites": [["La", "8f", 0.1505, 0.1456, 0.1568], ["Ru", "8f", 0.1375, 0.3421, 0.5322], ["Ga", "4e", 0, 0.5927, 0.25]], "relaxed_in": "r²SCAN", "starting_structure": "a calculated one from the Open Quantum Materials Database"}, "ground_state": {"method": "r²SCAN", "program": "dft", "energy_above_hull_meV_per_atom": 31, "magnetic_order": "none"}, "notes_on_the_results": {"notes": ["By Löwdin's projections, Ru's d orbitals hold 7.49 electrons, and dxy + dx²−y² − (dxz + dyz)/2 − dz² is +0.18, with z along the axis of Vzz. These counts move charge from anions to cations, so they compare only between sites with like neighbours, and to about 0.03 electron. A positive imbalance makes Vzz more positive, but uneven p orbitals, which aren't counted, often outweigh it."]}, "run_times": {"this_property": ["r²SCAN single point with electric field gradients, 2 runs (10 atoms): 24 s (810 k-points) and 34 s (1,764 k-points) on 16 vCPUs (AMD EPYC).", "r²SCAN single point (10 atoms, 400 k-points): 21 s on 16 vCPUs (AMD EPYC).", "Together these used 21 vCPU-minutes."]}}